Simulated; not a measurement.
{"formula": "NbSe2I2", "space_group": "C2/m", "property": "refractive index and optical absorption", "method": {"name": "r²SCAN+rVV10 by independent particles, moved to HSE06's gap, without excitons, local fields, phonons or spin–orbit coupling", "program": "dft", "known_error": "In our tests on 54 crystals with direct gaps over 1.2 eV, it missed the refractive index measured below the gap by 3% on average, while Abbe numbers were about a quarter too high, and absorption near the edge was often only half the measured."}, "notes": ["Local fields would lower the index and the absorption most for light polarised perpendicular to its layers. In our tests on four layered semiconductors, that index less the one within the layers was 0.2 to 0.6 too high, so a large birefringence may be half the real one, and a small one many times too small or of the wrong sign. If p, d or f levels of I form a band edge, spin–orbit coupling mixes them, which can brighten a weak or forbidden transition, though not one that parity forbids, and can shrink the spread between polarisations.", "The onsets share the error of HSE06's gap. We have no test on such crystals, and in our tests on other compounds of early transition metals HSE06 was usually wider than the measured gap, mostly an edge of absorption, by 0.4 to 1.0 eV.", "Coordinates of k are in the reciprocal axes of the conventional cell.", "The remaining notes are on the crystal's structure and ground state.", "The gap in r²SCAN+rVV10 is typically 20 to 30% too narrow, by our tests."], "caution": "Some of these results are doubtful; see the notes after them.", "values": {"refractive_index_at_long_wavelengths": 2.7, "electronic_permittivity": 7.32, "refractive_index_at_589_nm": 3.02, "refractive_index_at_589_nm_by_polarisation": {"at 40° from c": 2.73, "along b": 3.1, "at 20° from a": 3.21}, "birefringence_at_long_wavelengths": 0.297, "birefringence_at_589_nm": 0.488, "abbe_number": null, "onset_of_direct_absorption_at_1_per_μm_eV": 1.93, "onset_above_band_gap_eV": 0.14, "onset_of_direct_absorption_at_10_per_μm_eV": 2.79, "direct_absorption_at_589_nm_per_μm": 1.9, "efficiency_of_an_ideal_solar_cell_0.5_μm_thick_by_direct_absorption_percent": 21.0}, "structure": {"cell": {"a": 7.169, "b": 12.065, "c": 7.447, "beta": 109.97}, "sites": [["Nb", "4g", 0, 0.1211, 0], ["Se", "4i", 0.127, 0, 0.3131], ["Se", "4i", 0.3214, 0, 0.1247], ["I", "8j", 0.2352, 0.2031, 0.764]], "relaxed_in": "r²SCAN+rVV10", "starting_structure": "a calculated one from the Materials Project"}, "ground_state": {"method": "r²SCAN+rVV10", "program": "dft", "energy_above_hull_meV_per_atom": 0, "magnetic_order": "none"}, "notes_on_the_results": {"notes": ["Every transition is moved up by 0.64 eV, which makes the least direct gap 1.88 eV, as in HSE06. The band gap in HSE06 is 1.79 eV, and without phonons nothing is absorbed between the two.", "The transition across r²SCAN+rVV10's least direct gap, at a point near k = (0, 0.84, 0.5), is weak: its Kane energy 2|p|²/m is 0.03 eV, as a mean over polarisations. The first transition at that point whose mean Kane energy is 1 eV or more lies 2.08 eV higher.", "Some polarisation reaches 1 per μm at 1.89 eV, and at 2.29 eV all of them do, a spread of 0.40 eV. The first polarisation lies along b and the last at 32° from c, 90° apart.", "Up to 9 eV, the mean ε₂, smoothed by 0.1 eV, has peaks of 8.7 at 3.5 eV, 9.6 at 4.7 eV and 9.9 at 5.7 eV.", "Light of 589 nm lies above the direct gap, so the index there is the real part of a complex one, which we haven't tested and which can change fast with the wavelength. The mean index rises by 0.3262 from 656 to 486 nm, for an Abbe number of 6.2, which doesn't count, since the crystal absorbs at or near those wavelengths.", "Sunlight (AM1.5G) offers 20.0 mA/cm² above the band gap of 1.79 eV, of which a film 500 nm thick on a mirror, with no reflection at its front, absorbs 15.4 by direct transitions. With only the radiative loss of a perfect absorber with that gap, a film's efficiency would be 21.0%."]}, "run_times": {"this_property": ["HSE06 single point with band energies (10 atoms, 63 k-points, bands at 7 k-points): 34 s on 16 vCPUs (Intel Xeon).", "r²SCAN+rVV10 single point with independent-particle optics (10 atoms, 63 k-points, 143 bands, k·p interpolation between the k-points): 1.9 min on 4 vCPUs (Intel Xeon).", "r²SCAN+rVV10 single point with independent-particle optics (10 atoms, 63 k-points, 1 k-point for the optics, 27 empty bands): 68 s on 4 vCPUs (Intel Xeon).", "Together these used 21 vCPU-minutes."]}}